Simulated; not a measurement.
{"formula": "Sc3ZrAl4", "space_group": "Pmma", "property": "orbital make-up of the electronic states", "method": {"name": "r²SCAN, with Löwdin's projections of the states", "program": "our DFT code", "known_error": "In our tests on 61 crystals, our DFT code and VASP agreed within 0.05 eV on a centre and 1 point on a share nine times in ten, but another choice of orbitals often changes a share by 10 to 60% of itself, and typically moves a centre by 0.1 eV, or by 0.3 for an early metal's d and 0.7 for a metal's p."}, "notes": ["Our DFT code projects the states on free atoms' orbitals, made orthogonal by Löwdin's method, and our own script averages over energy, so counts and shares are approximate.", "A shell's centre is the mean energy of the middle 80% of its filled states, over all its element's atoms, and its marks are the means around their 10% and 90% points. Its count includes its share of the bonds, so a formally empty shell has one too.", "Energies are from the Fermi level, and states are counted down to −17 eV. A shell may have gaps between its marks, so its centre is a mean and needn't be a level. Weight in a distant band can pull a mark far out, and the centre too.", "Densities of states are of both spins, and are converged to about 5%, except beside narrow peaks and in dips. Those at the Fermi level are averaged over about 0.1 eV, so beside a steep edge they take in its tail.", "The rest of the states lies in shells that aren't named, such as most elements' outer s, or in no orbital, as between the atoms. Most metals' empty p shells aren't projected on, so their neighbours' counts and shares take in part of that weight.", "The d shell of Sc is wide enough to take in part of the neighbours' states, so its weight in the filled states and at the Fermi level can be too high."], "caution": "The crystal's structure or ground state is in some doubt; see the notes after the results.", "structure": {"cell": {"a": 9.749, "b": 6.163, "c": 5.126}, "sites": [["Sc", "2a", 0, 0, 0], ["Sc", "2e", 0.25, 0, 0.3604], ["Sc", "2f", 0.25, 0.5, 0.3653], ["Zr", "2b", 0, 0.5, 0], ["Al", "4h", 0, 0.2508, 0.5], ["Al", "4k", 0.25, 0.2494, 0.8494]], "relaxed_in": "r²SCAN", "starting_structure": "a calculated one from the Alexandria database"}, "values": {"filled_shells": {"Sc 3d": {"electrons_per_atom": 1.9, "centre_eV": -1.73, "lower_mark_eV": -4.6, "upper_mark_eV": -0.3}, "Zr 4d": {"electrons_per_atom": 3.3, "centre_eV": -1.77, "lower_mark_eV": -4.6, "upper_mark_eV": -0.3}, "Al 3p": {"electrons_per_atom": 2.4, "centre_eV": -2.67, "lower_mark_eV": -5.9, "upper_mark_eV": -0.9}}, "states_at_the_fermi_level_per_eV_per_atom": 0.56, "mean_states_per_eV_per_atom_in_ranges_from_the_fermi_level": {"−1.5 to 0 eV": 0.61, "−0.3 to 0 eV": 0.45, "0 to 0.3 eV": 0.65, "0 to 1.5 eV": 0.76}, "shares_at_the_fermi_level_percent": {"Sc 3d": 46, "Zr 4d": 27, "Al 3p": 17, "the rest": 10}, "states_at_the_fermi_level_per_eV_per_atom_of_its_element": {"Sc 3d": 0.7, "Zr 4d": 1.2, "Al 3p": 0.19}}, "ground_state": {"method": "r²SCAN", "program": "our DFT code", "energy_above_hull_meV_per_atom": 33, "magnetic_order": "antiferromagnetic"}, "notes_on_the_results": {"notes": ["Within 1.5 eV of the Fermi level the density of states, per eV and atom and averaged over about 0.1 eV, is highest (0.96) at +0.40 eV. Within 1.5 eV of the Fermi level it is lowest (0.41) at −0.20 eV.", "The remaining notes are on the crystal's structure and ground state.", "DFT often gives a metal weak moments that the real one lacks, so this one's may not be real."]}, "run_times": {"this_property": ["Our DFT code, r²SCAN single point with density of states (32 atoms, 96 k-points, 539-point k-mesh for the density of states, spin-polarised): 3.9 min on 16 vCPUs (AMD EPYC)."]}}